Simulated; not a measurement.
{"formula": "Ba3MnSb2O9", "space_group": "C2/c", "property": "refractive index and optical absorption", "method": {"name": "r²SCAN+U by independent particles, moved to HSE06's gap, without excitons, local fields, phonons or spin–orbit coupling", "program": "dft", "known_error": "We have no test on magnets, and in our tests on 54 other crystals with direct gaps over 1.2 eV, it missed the refractive index measured below the gap by 3% on average."}, "notes": ["In a magnet one shift for all transitions is crude, and those within an ion's own shell, which colour many such crystals, are missing. If p, d or f levels of Sb form a band edge, spin–orbit coupling mixes them, which can brighten a weak or forbidden transition, though not one that parity forbids, and can shrink the spread between polarisations.", "The onsets share the error of HSE06's gap. In our tests on eight chalcogenides of divalent manganese, HSE06 missed the measured gap by 0.3 eV on average, and was about 1 eV too narrow in the one oxide.", "The remaining notes are on the crystal's structure and ground state.", "In our tests on oxides of divalent Mn or Ni, the gap in r²SCAN with a U was mostly too narrow, by up to 1.8 eV.", "r²SCAN+U can choose the wrong magnetic order, or give one to a crystal that really has none."], "caution": "The crystal's structure or ground state is in some doubt; see the notes after the results.", "structure": {"cell": {"a": 5.917, "b": 10.242, "c": 14.63, "beta": 90.76}, "sites": [["Ba", "4e", 0, 0.0014, 0.25], ["Ba", "8f", 0.0052, 0.333, 0.5889], ["Mn", "4a", 0, 0, 0], ["Sb", "8f", 0.0087, 0.3337, 0.1526], ["O", "4e", 0, 0.4813, 0.25], ["O", "8f", 0.0188, 0.171, 0.0858], ["O", "8f", 0.2245, 0.4144, 0.4219], ["O", "8f", 0.2209, 0.2602, 0.2555], ["O", "8f", 0.2382, 0.0855, 0.9076]], "relaxed_in": "r²SCAN+U (U = 1.7 eV on Mn)", "starting_structure": "a calculated one from the Materials Project"}, "values": {"refractive_index_at_long_wavelengths": 1.96, "electronic_permittivity": 3.84, "refractive_index_at_589_nm": 2.0, "refractive_index_at_589_nm_by_polarisation": {"along b": 2.0, "at 8° from a": 2.0, "nearly perpendicular to the ab plane": 2.01}, "birefringence_at_long_wavelengths": 0.013, "birefringence_at_589_nm": 0.015, "abbe_number": 30, "onset_of_direct_absorption_at_1_per_μm_eV": 3.77, "onset_above_band_gap_eV": 0.71, "onset_of_direct_absorption_at_10_per_μm_eV": 4.45, "direct_absorption_at_589_nm_per_μm": 0, "efficiency_of_an_ideal_solar_cell_0.5_μm_thick_by_direct_absorption_percent": 0.8}, "ground_state": {"method": "r²SCAN+U", "program": "dft", "energy_above_hull_meV_per_atom": 0, "magnetic_order": "antiferromagnetic"}, "notes_on_the_results": {"notes": ["Every transition is moved up by 0.80 eV, which makes the least direct gap 3.06 eV, as in HSE06. That is also its band gap.", "The transition across r²SCAN+U's least direct gap is forbidden or nearly so: its Kane energy 2|p|²/m is under 0.01 eV. The first transition at that point whose mean Kane energy is 1 eV or more lies 1.73 eV higher.", "Direct absorption that is under 1 per μm, but can still matter in a thick piece, begins at the least direct gap of 3.06 eV.", "Some polarisation reaches 1 per μm at 3.66 eV, and at 3.85 eV all of them do, a spread of 0.19 eV. The first polarisation lies at 4° from a and the last along b, 90° apart.", "Up to 10 eV, the mean ε₂, smoothed, has peaks of 1.6 at 4.7 eV and 5.3 at 9.5 eV.", "Sunlight (AM1.5G) offers 1.5 mA/cm² above the band gap of 3.06 eV, of which a film 500 nm thick on a mirror, with no reflection at its front, absorbs 0.3. With only the radiative loss of a perfect absorber with that gap, a film's efficiency would be 0.8%.", "The remaining notes are on the crystal's structure and ground state.", "A non-collinear magnetic order, of which none was calculated, is likely to be lower."]}, "run_times": {"this_property": ["HSE06 single point with band energies (60 atoms, 6 k-points, bands at 1 k-point, spin-polarised): 52 s on 32 vCPUs (AMD EPYC).", "r²SCAN+U single point with independent-particle optics (60 atoms, 48 k-points, 265 empty bands, spin-polarised): 73 min on 32 vCPUs (AMD EPYC).", "r²SCAN+U single point with independent-particle optics (60 atoms, 48 k-points, 1 k-point for the optics, 166 empty bands, spin-polarised): 3.7 min on 16 vCPUs (AMD EPYC).", "Together these used 40 vCPU-hours."]}}